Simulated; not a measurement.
{"formula": "BaMgO2", "space_group": "Cmcm", "property": "point defect", "of": {"defect": "Mg on Ba's site"}, "method": {"name": "r²SCAN supercell at one k-point, searched from several starting structures in PBEsol, relaxed in VASP, given its energies by single points in our DFT code, corrected for its size, and set against HSE06's band edges", "program": "VASP 6.6.1 for the supercells' structures, with our DFT code for their energies, our DFT code for the band edges and the permittivity, and pydefect 0.10.1 for the correction", "known_error": "This sort of defect wasn't checked systematically, but donors' levels deeper than 0.1 eV were 0.4 eV from measured ones on average, and anion vacancies' 0.6 eV, and localised holes were up to 0.8 eV too deep; formation energies were 0.5 eV off for Schottky and Frenkel pairs, nearly all in halides, and a like calculation of neutral oxygen vacancies was 0.8 eV off. All those tests but the oxygen vacancies' had VASP's energies for the supercells, and not our DFT code's. The cells weren't relaxed again in our DFT code, which would usually change the energies only slightly. A capture's relaxation and emission peak are more sensitive to that."}, "notes": ["Charges from +2 to −2 were calculated, in a supercell of 48 atoms whose images lie 10.0 Å apart. There, at one mean-value k-point, away from Γ, VASP relaxed 19 defect structures with PBEsol, and then, with r²SCAN, the best at each charge that the defect held. A relaxation stops, often at its first step in the second functional, once it is predicted to gain under 4 meV more in the first or 8 meV in the second, and that gain is counted. One that runs out of steps may have up to 50 meV left. The size correction (after Kumagai and Oba) uses a static permittivity of 13 to 21 by axis.", "An electron that might trap itself beside it wasn't sought. Only the nearest neighbours are listed, so longer bonds may be left out. HSE06 often makes so wide a gap too narrow, by a few tenths of an eV or, in the widest, by over 2 eV, so levels may lie further from one edge or both than is given, and one just inside the true gap may be missed. The edges' error also passes into the formation energies of charged states, and of those with a shallow or localised carrier.", "The remaining notes are on the crystal's structure and ground state.", "The gap in r²SCAN is typically 20 to 30% too narrow, by our tests."], "caution": "Some of these results are doubtful; see the notes after them.", "values": {"host_band_gap_eV": 4.68, "stable_charges": [1, 0], "transition_levels": [{"charges": "+1/0", "above_valence_band_eV": 0.7, "below_conduction_band_eV": 3.99, "kind": "hole localised at the defect"}], "formation_energy_with_fermi_level_at_valence_band_top_eV": {"+2": null, "+1": 1.55, "0": 2.25, "-2": 12.39}, "formation_energy_with_fermi_level_in_mid_gap_eV": 2.25, "growth_for_these_energies": {"favours_the_defect": "most", "chemical_potentials_from_elements_at_0_K_eV": {"Mg": -0.43, "Ba": 0.0}, "in_equilibrium_with": ["the phases into which the crystal would decompose, in its place", "solid BaO from the Materials Project", "solid MgO from the Materials Project"]}, "unpaired_electrons": {"+1": 1, "0": 0}, "capture_of_a_carrier": {"charge_before": 1, "captures": "electron", "zero_phonon_line_eV": 3.99, "relaxation_energy_eV": 0.89, "mean_phonon_energy_meV": 48, "huang_rhys_factor": 18.4, "classical_barrier_to_nonradiative_capture_eV": 2.71, "emission_peak_if_radiative_eV": 3.1, "emission_width_at_300_K_eV": 0.57}}, "structure": {"cell": {"a": 3.484, "b": 12.075, "c": 5.985}, "sites": [["Ba", "4c", 0, 0.3717, 0.25], ["Mg", "4c", 0, 0.1039, 0.25], ["O", "4a", 0, 0, 0], ["O", "4c", 0, 0.6887, 0.25]], "relaxed_in": "r²SCAN", "starting_structure": "a calculated one from the Open Quantum Materials Database"}, "ground_state": {"method": "r²SCAN", "program": "our DFT code", "energy_above_hull_meV_per_atom": 72, "magnetic_order": "none"}, "notes_on_the_results": {"notes": ["Aligned by the mean electrostatic potential, HSE06's valence-band top lies 0.77 eV below r²SCAN's, and its conduction-band bottom 0.25 eV above r²SCAN's, whose gap is 3.66 eV with the supercell's settings. Unless it is said below, a deep level stays put while those edges move, so its depth changes by that edge's shift.", "The formation energies and levels are from single points in our DFT code with r²SCAN, at the same k-point, on the structures that VASP relaxed: the perfect cell's and the defect's at charges of +2, 0 and −2, and also as the trapped hole distorts it. The elements' energies are our DFT code's too, as the chemical potentials are. The structures, the spins, the orbitals that decide which states count and the relaxation that follows a capture are VASP's. So are r²SCAN's own gap and band edges above, and the energy by which the perfect crystal traps a carrier, which therefore compares only roughly with the energies here.", "At the level (+1/0) the hole is localised on a single O (one with 3 Ba and 2 Mg neighbours). Its energy is taken from the orbital that it empties, in the distorted cell with that orbital filled, since r²SCAN would spread it out, and moves with the valence-band top from r²SCAN to HSE06. No negative state was found to be stable in the gap (though the crossing (0/−2) lies only 0.39 eV inside the conduction band).", "At a charge of 0, it has 4 O at 2.10 Å and 2 Mg at 2.56 Å, where Ba had 8 O at 2.77 to 3.08 Å and 3 Mg at 3.23 to 3.30 Å (of which 1 Mg is now 4.11 Å away and 4 O are now 3.64 to 3.79 Å away), and lies 1.0 Å off the site. At a charge of +1 the defect has the localised hole. 75% of its orbital is on one O. The O's 2 bonds to Mg, of 1.98 Å, lengthen by 0.07 Å, and its 3 bonds to Ba, of 2.72 to 3.05 Å, lengthen by between 0.00 and 0.19 Å.", "At a charge of −2 it or the atoms near it can rearrange, but the best such structure that was found misses being stable by 0.77 eV where it comes nearest: it has 5 O at 2.09 to 2.95 Å and 1 Mg at 2.94 Å, where Ba had 8 O at 2.77 to 3.08 Å and 3 Mg at 3.23 to 3.30 Å (of which 2 Mg are now 3.64 Å away and 3 O are now 3.61 to 3.94 Å away), and lies 0.7 Å off the site.", "These energies put the crystal 72 meV per atom above its competing phases of other formulas, so it is taken as level with them, which narrows the chemical potentials' range or fixes them.", "At a charge of +1 the defect can capture an electron from the conduction-band bottom, which frees 3.99 eV. The atoms then move, by 2.4 amu^½ Å in mass-weighted distance, and give 0.89 eV to phonons, so the emission peaks at 3.10 eV. Of that relaxation, 0.43 eV is the correction for the cell's size, mostly for the ions' polarisation beyond it. The motion and its forces are only those within the cell. By the forces that set off that motion, the phonons' mean energy is 48 meV, and so the Huang–Rhys factor is 18. That makes the band 0.49 eV wide at half its height in the cold, and 0.57 eV at 300 K. The two states' parabolas cross 2.7 eV up, which is the classical barrier to capture without light. Any error in HSE06's gap passes into these energies. Stiff modes rule the phonons' mean energy, so the Huang–Rhys factor is a lower bound. In our tests in GaN, this method's emission peaks were 0.15 to 0.9 eV too low.", "By this method a hole also traps itself in the perfect crystal, by 0.39 eV, so no more than the rest of its depth binds it to the defect.", "O₂ is taken as no richer than at 1000 K and 1 bar, and all else is at 0 K. No growth is in equilibrium with so unstable a crystal. Its own atoms' chemical potentials are on average 0.07 eV higher than those that are used, and one element's may be many times that, which would shift the formation energies, but not the levels.", "With two or more holes, this defect may have a lower structure than the search found, since the atoms around it can then bond or move in more ways than were tried. So the values that this is likeliest to change aren't given, and the others are for the structures that were found.", "The remaining notes are on the crystal's structure and ground state.", "The crystal's relaxation began in space group Pnma with 16 atoms in the primitive cell, and ended within 0.03 Å of the higher symmetry of space group Cmcm.", "Another structure of this formula, one from the Materials Project in space group P3_121, lies 17 meV per atom below the crystal."]}, "run_times": {"this_property": ["Our DFT code, r²SCAN single point (8 atoms, 80 k-points): 7 s on 4 vCPUs (Intel Xeon).", "Our DFT code, HSE06 single point with band energies (8 atoms, 48 k-points, bands at 1 k-point): 15 s on 16 vCPUs (Intel Xeon).", "Our DFT code, r²SCAN single point with band energies (8 atoms, 162 k-points, bands at 4 k-points): 9 s on 4 vCPUs (Intel Xeon).", "Our DFT code, r²SCAN DFPT Γ-point phonons, permittivity and Born charges with their ground state (8 atoms, 80 k-points, further k-points of its own for the field's response): 12 s on 16 vCPUs (AMD EPYC).", "pydefect, finite-size charge corrections, 24 runs: 1 to 3 s each on 4 vCPUs (AMD EPYC), summing to 45 s.", "Our DFT code, r²SCAN single point, 5 runs (48 atoms, 1 k-point): from 16 s (charged cell) to 23 s on 4 vCPUs (Intel Xeon), summing to 97 s.", "Our DFT code, r²SCAN single point with band energies (8 atoms, 162 k-points, bands at 16 k-points): 13 s on 4 vCPUs (Intel Xeon).", "Its runs, timed or not, include those on the perfect crystal, and any on an element, but not those behind its hull of competing phases."]}}